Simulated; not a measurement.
{"formula": "La2MgPt2Zn3", "space_group": "Cm", "property": "surface energy and work function", "of": {"face": "(1 0 0)", "terminations": ["La, with MgZn at 0.91 Å beneath it as cut", "La, with 2 Zn at 0.87 Å beneath it as cut"]}, "method": {"name": "r²SCAN on a slab", "program": "dft", "known_error": "In our r²SCAN tests, work functions were 0.2 eV too low on average and up to 0.7 (37 faces of 16 crystals), and five elements' mean surface energies within 21% of measurement; compounds' are untested."}, "notes": ["The surface stress is rough: in our test on one face of a metal, it went from 0.8 to 1.9 N/m with the mesh and the thickness.", "The cut breaks 18.2 La–Zn (3.38 to 3.43 Å), 6.1 La–Mg (3.48 Å), 6.1 La–Pt (2.87 to 2.89 Å), 3.0 La–La (3.97 Å), 3.0 Mg–Zn (3.25 Å) and 3.0 Zn–Zn (3.17 Å) bonds per nm², for the two new faces together.", "The slab's two sides differ, so its energy and stress are their means, and any pair of numbers is in the order of the terminations.", "The slab is bare and stoichiometric. A learned potential (PET-OMat) chose its cut and starting positions, from which r²SCAN relaxed it, with its middle held. A reconstruction may have been missed, and no other thickness was tried.", "The values leave out spin–orbit coupling."], "values": {"mean_surface_energy_J_per_m2": 1.01, "work_function_eV": [2.64, 2.52], "mean_tensile_surface_stress_averaged_over_directions_N_per_m": 0.8, "outer_atoms_move_out_from_slab_middle_A": [{"La": -0.14}, {"La": -0.04}]}, "structure": {"cell": {"a": 10.156, "b": 4.228, "c": 7.792, "beta": 90.8}, "sites": [["La", "2a", 0, 0, 0], ["La", "2a", 0.1301, 0, 0.522], ["Mg", "2a", 0.4068, 0, 0.3138], ["Pt", "2a", 0.2821, 0, 0.004], ["Pt", "2a", 0.8451, 0, 0.5169], ["Zn", "2a", 0.414, 0, 0.7075], ["Zn", "2a", 0.7148, 0, 0.2086], ["Zn", "2a", 0.7163, 0, 0.817]], "relaxed_in": "r²SCAN", "starting_structure": "a calculated one from the Open Quantum Materials Database", "slab": {"atoms": 24, "thickness_A": 15.2, "surface_cell": {"a": 4.23, "b": 7.79, "gamma": 90.0}}}, "ground_state": {"method": "r²SCAN", "program": "dft", "energy_above_hull_meV_per_atom": 24, "magnetic_order": "none"}, "notes_on_the_results": {"notes": ["Another cut of this face gives 1.07 J/m², as the mean of its two sides."]}, "run_times": {"this_property": ["The learned potential PET-OMat, first guess at the structure, which DFT may not use (8 atoms): 10 s on 4 vCPUs (AMD EPYC).", "The learned potential PET-OMat, screening and relaxations of candidate slabs, 3 runs (at most 112 atoms): from 30 s (1 face) to 3.3 min (13 faces) on 16 vCPUs, summing to 4.8 min.", "r²SCAN relaxation in a fixed cell, 5 runs (cell with vacuum): from 71 s (16 atoms, 81 k-points, 4 steps) to 6.0 min (48 atoms, 27 k-points, 6 steps) on 16 vCPUs (Intel Xeon), summing to 13 min.", "r²SCAN single point, 10 runs: from 35 s (16 atoms, 169 k-points, cell with vacuum) to 7.8 min (48 atoms, 52 k-points, cell with vacuum) on 16 vCPUs (Intel Xeon), summing to 24 min.", "Together these used 11 vCPU-hours.", "These runs were for 5 cuts of its faces together."]}}